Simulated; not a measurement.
{"formula": "ZnScInO4", "space_group": "Imma", "property": "orbital make-up of the electronic states", "method": {"name": "r²SCAN, with Löwdin's projections of the states", "program": "our DFT code", "known_error": "In our tests on 61 crystals, our DFT code and VASP agreed within 0.05 eV on a centre and 1 point on a share nine times in ten, but another choice of orbitals often changes a share by 10 to 60% of itself, and typically moves a centre by 0.1 eV, or by 0.3 for an early metal's d and 0.7 for a metal's p."}, "notes": ["Our DFT code projects the states on free atoms' orbitals, made orthogonal by Löwdin's method, and our own script averages over energy, so counts and shares are approximate.", "A shell's centre is the mean energy of the middle 80% of its filled states, over all its element's atoms, and its marks are the means around their 10% and 90% points. Its count includes its share of the bonds, so a formally empty shell has one too.", "What a shell has below the lowest energy that is counted, as in the 2s bands of N, O and F, is left out, so its count can be short.", "In our tests against measurement (in arXiv:1505.05245 and arXiv:2007.11150), r²SCAN put the d states of Zn and Cd 1.6 to 3.2 eV too high.", "Energies are from the valence-band top, and states are counted down to −12 eV, or −17 for Zn 3d and In 5s. A shell may have gaps between its marks, so its centre is a mean and needn't be a level. Weight in a distant band can pull a mark far out, and the centre too.", "The shares of the highest filled and the lowest empty state are means over any states that are degenerate with them. Those within 0.3 eV can differ, since a flatter band nearby can outweigh that state.", "The d shell of Sc is wide enough to take in part of the neighbours' states, so its weight in the filled states can be too high.", "These states are calculated without spin–orbit coupling, which would split In 5p.", "The remaining notes are on the crystal's structure and ground state.", "The gap in r²SCAN is typically 20 to 30% too narrow, by our tests."], "caution": "Some of these results are doubtful; see the notes after them.", "values": {"filled_shells": {"Zn 3d": {"electrons_per_atom": 9.9, "centre_eV": -4.01, "lower_mark_eV": -4.7, "upper_mark_eV": -1.8}, "Sc 3d": {"electrons_per_atom": 1.2, "centre_eV": -2.45, "lower_mark_eV": -4.7, "upper_mark_eV": -1.0}, "In 5s": {"electrons_per_atom": 0.5, "centre_eV": -4.59, "lower_mark_eV": -5.4, "upper_mark_eV": -2.8}, "In 5p": {"electrons_per_atom": 0.7, "centre_eV": -2.93, "lower_mark_eV": -4.7, "upper_mark_eV": -1.4}, "O 2p": {"electrons_per_atom": 5.1, "centre_eV": -1.91, "lower_mark_eV": -4.4, "upper_mark_eV": -0.4}}, "shares_within_0.3_eV_of_the_valence_band_top_percent": {"O 2p": 89, "Zn 3d": 6, "Sc 3d": 1, "the rest": 4}, "shares_within_0.3_eV_of_the_conduction_band_bottom_percent": {"In 5s": 22, "O 2p": 9, "Sc 3d": 3, "In 5p": 1, "the rest": 65}, "shares_of_the_highest_filled_state_percent": {"O 2p": 90, "Zn 3d": 6, "Sc 3d": 1, "the rest": 3}, "shares_of_the_lowest_empty_state_percent": {"In 5s": 23, "O 2p": 5, "Sc 3d": 3, "the rest": 69}}, "structure": {"cell": {"a": 6.23, "b": 6.253, "c": 8.833}, "sites": [["Zn", "4e", 0, 0.25, 0.6262], ["Sc", "4c", 0.25, 0.25, 0.25], ["In", "4a", 0, 0, 0], ["O", "8h", 0, 0.0201, 0.2472], ["O", "8i", 0.2401, 0.25, 0.0095]], "relaxed_in": "r²SCAN", "starting_structure": "a calculated one from the Alexandria database"}, "ground_state": {"method": "r²SCAN", "program": "our DFT code", "energy_above_hull_meV_per_atom": 57, "magnetic_order": "none"}, "notes_on_the_results": {"notes": ["The rest of the states lies in shells that aren't named, such as most elements' outer s, or in no orbital, as between the atoms. At the conduction-band bottom it is so large that the named shells are a poor description. Most metals' empty p shells aren't projected on, so their neighbours' counts and shares take in part of that weight."]}, "run_times": {"this_property": ["Our DFT code, r²SCAN single point with density of states (14 atoms, 6×6×6 k-mesh, 13×13×13 k-mesh for the density of states): 30 s on 16 vCPUs (AMD EPYC)."]}}